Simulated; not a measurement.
{"formula": "Na3LiFeH6", "space_group": "R-3m", "property": "Bader charges", "method": {"name": "r²SCAN, with Bader's analysis of the density", "program": "our DFT code", "known_error": "In our tests on over 100 crystals, our DFT code's and VASP's mean charges of an element differed by 0.01 e in the median, and by about 0.3 e at most, in perchlorates, where our DFT code's match a calculation with all the electrons."}, "notes": ["A Bader charge is not an oxidation state: in a salt it's usually smaller, and in an alloy it also counts how the atoms share the space.", "Our own script averages the atoms' charges, and gives any maximum of the density on a bond between two like atoms of a non-metal or metalloid to those atoms.", "The remaining notes are on the crystal's structure and ground state.", "The gap in r²SCAN is typically 20 to 30% too narrow, by our tests.", "r²SCAN puts the magnetic metals Cr, Fe and Co too low in energy beside many of their compounds, so this crystal's energy above the hull may be too high."], "values": {"mean_charges_e": {"Na": 0.82, "Li": 0.87, "Fe": 0.37, "H": -0.62}, "mean_basin_volumes_Å3": {"Na": 10.8, "Li": 3.5, "Fe": 11.9, "H": 13.2}}, "structure": {"cell": {"a": 9.465, "c": 4.912}, "sites": [["Na", "9d", 0.5, 0, 0.5], ["Li", "3b", 0, 0, 0.5], ["Fe", "3a", 0, 0, 0], ["H", "18h", 0.0799, 0.9201, 0.1978]], "relaxed_in": "r²SCAN", "starting_structure": "a calculated one, made by putting other elements into a structure from the Materials Project or the Crystallography Open Database and relaxing it with the learned potential PET-OMat"}, "ground_state": {"method": "r²SCAN", "program": "our DFT code", "energy_above_hull_meV_per_atom": 19, "magnetic_order": "none"}, "run_times": {"this_property": ["Our DFT code, r²SCAN single point with Bader charges (11 atoms, 392 k-points): 11 s on 4 vCPUs (Intel Xeon)."]}}